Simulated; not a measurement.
{"formula": "BaMgB12", "space_group": "Fm-3m", "property": "relaxed structure and formation energy", "method": {"name": "r²SCAN", "program": "dft", "known_error": "On alloys and other crystals with few anions or none in our tests, it missed measured formation enthalpies by 0.05 eV per atom and volumes by 1.5% on average. Its competing phases and elements may have used any of our builds. Put on one zero, their energies agreed within 0.13 meV per atom in nine of ten, but about one magnetic run in fifty ended in another state."}, "notes": ["A learned potential took the relaxation's first steps, and DFT finished it. No distortion of lower symmetry was looked for, except any that an order of spins or orbitals brings, so the crystal may be unstable against one.", "The hull is built from a list of measured and predicted phases of these elements, in the same method. Most of those were relaxed by a learned potential and then loosely by DFT, which in a few left the potential's cell as it was.", "The formation energy is relative to bcc Ba, hcp Mg and α-rhombohedral B.", "Our list of phases has no other structure of this formula, so none was compared."], "caution": "Some of these results are doubtful; see the notes after them.", "values": {"formation_energy_eV_per_atom": -0.254, "energy_above_hull_meV_per_atom": 79, "cohesive_energy_eV_per_atom": 5.83, "band_gap_eV": 0.37, "gap_is_direct": true, "least_direct_gap_eV": 0.37, "density_g_per_cm3": 3.29, "volume_Å3_per_atom": 10.5, "magnetic_order": "none", "dimensions_of_bonding": 3, "is_polar": false, "nearest_neighbours_Å": {"B–B": 1.7, "Ba–B": 3.08, "Mg–B": 3.08}, "neighbours": {"Ba": "24 B at 3.08 Å", "Mg": "24 B at 3.08 Å", "B": "5 B (1 at 1.70 and 4 at 1.76 Å), 2 Ba at 3.08 Å and 2 Mg at 3.08 Å"}, "lowest_mixture_of_other_formulas": [{"formula": "BaB6", "space_group": "Pm-3m", "share_of_atoms": 0.5, "formation_energy_eV_per_atom": -0.503, "structure_is_from": "the Materials Project"}, {"formula": "MgB7", "space_group": "Imma", "share_of_atoms": 0.381, "formation_energy_eV_per_atom": -0.16, "structure_is_from": "the Materials Project"}, {"formula": "MgB4", "space_group": "Pnma", "share_of_atoms": 0.119, "formation_energy_eV_per_atom": -0.174, "structure_is_from": "the Materials Project"}], "energy_above_that_mixture_meV_per_atom": 79}, "structure": {"cell": {"a": 8.377}, "sites": [["Ba", "4a", 0, 0, 0], ["Mg", "4b", 0.5, 0.5, 0.5], ["B", "48g", 0.1017, 0.25, 0.25]], "relaxed_in": "r²SCAN", "before_relaxation": {"source": "a calculated one from the Alexandria database", "space_group": "Fm-3m", "cell": {"a": 8.404}, "sites": [["Ba", "4a", 0, 0, 0], ["Mg", "4b", 0.5, 0.5, 0.5], ["B", "48g", 0.1016, 0.25, 0.25]]}}, "notes_on_the_results": {"notes": ["With a gap as narrow as this crystal's, r²SCAN can put the wrong valley lowest, as it does in Ge.", "No moments survive from a start with parallel spins.", "The band gap is direct, at X.", "In r²SCAN, a gap as narrow as this crystal's is often half the real one, or less."]}, "run_times": {"relaxation_and_ground_state": ["The learned potential PET-MAD, first guess at the structure, which DFT may not use (14 atoms): 13 s on 4 vCPUs (AMD EPYC).", "r²SCAN single point (14 atoms, 4×4×4 k-mesh, spin-polarised): 8 s on 4 vCPUs (Intel Xeon).", "r²SCAN relaxation (14 atoms, 5×5×5 k-mesh, 6 steps): 6 s on 4 vCPUs (Intel Xeon).", "r²SCAN relaxation (14 atoms, 7×7×7 k-mesh, 2 steps): 6 s on 16 vCPUs (Intel Xeon).", "r²SCAN single point with band energies, 2 runs (14 atoms, 6×6×6 k-mesh): 8 s (bands at 48 k-points) and 11 s (bands at 11 k-points) on 4 vCPUs (Intel Xeon).", "Together these used 4.7 vCPU-minutes."]}}